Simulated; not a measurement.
{"film": "amorphous In–Ga–Zn oxide (In:Ga:Zn = 1:3:6)", "defect": "one added H", "method": "Plane-wave PAW DFT in VASP 6.6.1, with the potentials In_d, Ga_d_GW, Zn, O and H, at 450 eV, in a periodic amorphous cell of about 72 metal atoms, made self-consistent at the one k-point (¼, ¼, ¼). Each run begins with a rough one in PBEsol, which in a charged cell gives a BRMIX warning, as it starts from neutral atoms. Every run is a single point at a structure that r²SCAN relaxed in our DFT code, in a cell that a learned potential had quenched. A defect's structure is a minimum from a search about one site. It needn't be the lowest there, nor its charge the stable one. The cell has one defect for about 100 O, and a uniform background cancels any charge. Its O are matched to the perfect film's by the least movement, which also names any vacant site, and a distance from the defect is from the nearest of that site and its H. r²SCAN and LAK are meta-GGAs, and HSE06 is a screened hybrid. A hyperfine coupling, as ESR or ENDOR sees it, is between the cell's one unpaired electron and a nucleus, with the atoms at rest, scalar relativity and no spin–orbit coupling. It has an isotropic (Fermi contact) part and a dipolar one, and its principal values include both. The core's polarisation is included for O, and left out for the metals. The nuclear g-factors are 5.586 for ¹H, −0.758 for ¹⁷O, 1.231 for ¹¹⁵In, 1.344 for ⁶⁹Ga and 0.350 for ⁶⁷Zn, from PySCF's table. An atom's spin is that within its own sphere, so the atoms' spins add up to less than one, and H's small sphere holds only about 37% of a neutral H atom's. The spread is the share of the atoms over which the spin lies, by the participation ratio of their spins' sizes. The pattern's standard deviation is that in field of all the ESR lines together, resolved splittings included, from the couplings of all the cell's In, Ga and H, taken as those isotopes, over all directions, at a g of 2 and in a much greater field. It isn't one line's width, and where one nucleus gives most of it, ESR may see separate lines. In, Ga and Zn count as bonded to O within 2.65, 2.35 and 2.5 Å, and to H within 2.45, 2.2 and 2.25, and H to O within 1.3.", "film's_making": "The film is modelled by 8 cubic, periodic and stoichiometric cells of 154 atoms, with no surface and no hydrogen of their own. A learned potential cooled each from a melt, at 10 K/ps from 1,900 to 700 K, at no pressure. r²SCAN relaxed the cells to zero pressure, though a cube keeps a shear stress of about 1 GPa, and aged them: it put a vacancy (neutral, and +2) or a proton at each O, or a hydride beside each metal atom, relaxed, undid that and relaxed again, and kept any form that was over 0.04 eV lower with no O–O or metal–metal bond. A wider search can still find lower ones. A sputtered or ALD film isn't made so, and its structure may differ.", "known_errors": "Such a form is almost never the stable one, and many sites have none. Of about 2,100, 99% lay over the mean of the two neighbouring charges in HSE06, and a neutral H atom by 1.7 to 3.2 eV. In eight small radicals in r²SCAN, each element's largest principal values were on average within 3% of those of PySCF with all electrons. In another, whose spin lies in a p orbital of O, r²SCAN's isotropic part there was 50% too large, and HSE06's 4%. At a Zn with spin in its d shell, the core's term that is left out can exceed the isotropic coupling. In six defects' cells in r²SCAN, four k-points moved the largest isotropic coupling by at most 3%, though in three the gap closed, so a larger cell, which wasn't tried, might not hold the electron so. LAK's and HSE06's values are at r²SCAN's structure, and would differ at their own. No second code has repeated a film.", "lab_check": "Against the largest principal values at ten nuclei, of interstitial Zn in ZnSe, H in CaF₂, muonium in MgO and the radicals ZnH, GaO and InO, HSE06's median miss was 5%, with eight within 30%, which passes our bars of 15% and three quarters. r²SCAN's was 5%, and LAK's 6%. But the only Ga and In among them, in GaO and InO, were 46 and 68% too small in HSE06, 30 and 44% in r²SCAN, and 10 and 12% in LAK. We found no measured coupling of a vacancy, or in a film.", "series": "Hyperfine couplings: added H atoms in amorphous In–Ga–Zn oxide (In:Ga:Zn = 1:3:6)", "cell": {"name": "cell 8, site 110", "atoms_with_no_defect": "In7 Ga21 Zn42 O84", "side_Å": 12.48, "film's_density_g/cm³": 5.44}, "charge": "0", "hydrogen_is": "H on metal", "about_this_form": ["This form is a minimum in r²SCAN, but not in HSE06. Relaxing it in HSE06 in our DFT code led to another structure, with a move of 1.2 Å and a formation energy about 2.5 eV lower, whose highest electron lies in the conduction band. All values here, HSE06's included, are at r²SCAN's structure."], "electrons": "one fewer than O²⁻, OH⁻, H⁻ and H₂ need, as with a neutral H atom or a hole on O", "energy_over_the_mean_of_the_two_neighbouring_charges'_forms_(at_−1,_the_one_that_was_searched_as_H⁻_on_metal)_in_HSE06_in_dft,_which_is_positive_if_this_form_is_never_the_stable_one_eV": 2.41, "spin's_spread": {"r²SCAN": 0.077, "LAK": 0.079, "HSE06": 0.059}, "atom_with_the_most_spin_in_its_sphere": {"r²SCAN": "H 154", "LAK": "H 154", "HSE06": "H 154"}, "nuclei,_which_are_any_H_and_the_atoms_with_the_most_spin_or_contact_density": [{"nucleus": "¹H of atom 154", "neighbours_(and_how_many_O_each_metal_has)": "Zn at 1.76 Å (4 O), Zn at 1.81 Å (3 O), Zn at 2.11 Å (4 O); nearest O at 2.32 and 2.52 Å", "spin_in_s,_p_and_d": {"r²SCAN": "0.145 0.001 0.000", "LAK": "0.142 0.000 0.000", "HSE06": "0.187 0.000 0.000"}, "isotropic_coupling_MHz": {"r²SCAN": 568, "LAK": 550, "HSE06": 715}, "principal_values_MHz": {"r²SCAN": [567, 568, 571], "LAK": [548, 550, 552], "HSE06": [712, 715, 718]}}, {"nucleus": "¹⁷O of atom 110", "neighbours_(and_how_many_O_each_metal_has)": "Ga at 1.86 Å (4 O), Zn at 2.03 Å (4 O), Zn at 2.06 Å (4 O), Zn at 2.12 Å (4 O)", "from_the_defect_Å": 2.32, "in_the_perfect_film": "Ga at 1.86 Å (4 O), Zn at 2.02 Å (4 O), Zn at 2.03 Å (4 O), Zn at 2.11 Å (4 O)", "moved_from_there_Å": 0.15, "spin_in_s,_p_and_d": {"r²SCAN": "0.004 0.081 0.000", "LAK": "0.004 0.082 0.000", "HSE06": "0.005 0.097 0.000"}, "isotropic_coupling_MHz": {"r²SCAN": -33.9, "LAK": -35.5, "HSE06": -35.3}, "principal_values_MHz": {"r²SCAN": [-18.1, -18.3, -65.3], "LAK": [-20.5, -20.9, -65.1], "HSE06": [-16.2, -16.5, -73.3]}}, {"nucleus": "¹⁷O of atom 144", "neighbours_(and_how_many_O_each_metal_has)": "Ga at 1.87 Å (5 O), Zn at 1.94 Å (4 O), Zn at 2.02 Å (5 O), Zn at 2.33 Å (5 O)", "from_the_defect_Å": 2.52, "in_the_perfect_film": "Ga at 1.88 Å (5 O), Zn at 1.93 Å (4 O), Zn at 2.05 Å (5 O), Zn at 2.10 Å (4 O)", "moved_from_there_Å": 0.82, "spin_in_s,_p_and_d": {"r²SCAN": "0.002 0.085 0.000", "LAK": "0.002 0.087 0.000", "HSE06": "0.003 0.093 0.000"}, "isotropic_coupling_MHz": {"r²SCAN": -15.2, "HSE06": -14.4}, "principal_values_MHz": {"r²SCAN": [1.1, 1.2, -47.9], "LAK": [-2.8, -3.0, -49.9], "HSE06": [3.6, 3.7, -50.4]}}, {"nucleus": "⁶⁷Zn of atom 54", "neighbours": "O at 1.91, 1.93, 1.94 and 2.03 Å; H at 1.76 Å; nearest metal Zn at 2.98 Å", "from_the_defect_Å": 1.76, "in_the_perfect_film": "O at 1.90, 1.92, 1.93 and 2.02 Å; nearest metal Ga at 3.02 Å", "moved_from_there_Å": 0.16, "spin_in_s,_p_and_d": {"r²SCAN": "-0.010 -0.010 0.096", "LAK": "-0.010 -0.011 0.104", "HSE06": "-0.011 -0.011 0.087"}, "isotropic_coupling_MHz": {"r²SCAN": -43.2, "LAK": -42.6, "HSE06": -49.1}, "principal_values_MHz": {"r²SCAN": [-22.5, -51.5, -55.6], "LAK": [-20.2, -51.7, -55.9], "HSE06": [-29.5, -56.9, -61.0]}}, {"nucleus": "⁶⁷Zn of atom 37", "neighbours": "O at 1.85, 1.90 and 2.00 Å; H at 1.81 Å; nearest metal Zn at 2.83 Å", "from_the_defect_Å": 1.81, "in_the_perfect_film": "O at 1.89, 1.93, 2.05 and 2.10 Å; nearest metal Ga at 2.79 Å", "moved_from_there_Å": 0.22, "spin_in_s,_p_and_d": {"r²SCAN": "-0.005 0.015 0.040", "LAK": "-0.005 0.014 0.040", "HSE06": "-0.007 0.018 0.038"}, "isotropic_coupling_MHz": {"r²SCAN": -26.3, "LAK": -24.6, "HSE06": -34.3}, "principal_values_MHz": {"r²SCAN": [-15.2, -25.9, -37.9], "LAK": [-13.5, -24.0, -36.2], "HSE06": [-21.5, -35.4, -46.2]}}, {"nucleus": "⁶⁷Zn of atom 64", "neighbours": "O at 1.95, 1.97, 2.03 and 2.12 Å; H at 2.11 Å; nearest metal Zn at 2.91 Å", "from_the_defect_Å": 2.11, "in_the_perfect_film": "O at 1.94, 1.97, 2.00 and 2.03 Å; nearest metal Zn at 2.86 Å", "moved_from_there_Å": 0.06, "spin_in_s,_p_and_d": {"r²SCAN": "-0.002 -0.001 0.012", "LAK": "-0.002 -0.001 0.012", "HSE06": "-0.003 -0.002 0.011"}, "isotropic_coupling_MHz": {"r²SCAN": -9.8, "LAK": -8.9, "HSE06": -14.0}, "principal_values_MHz": {"r²SCAN": [-6.8, -10.2, -12.3], "LAK": [-5.9, -9.4, -11.3], "HSE06": [-11.2, -14.5, -16.5]}}, {"nucleus": "¹¹⁵In of atom 3", "neighbours": "O at 2.00, 2.09, 2.19, 2.22 and 2.25 Å; nearest metal Zn at 3.02 Å", "from_the_defect_Å": 3.99, "in_the_perfect_film": "O at 2.00, 2.09, 2.19, 2.20 and 2.31 Å; nearest metal Zn at 3.02 Å", "moved_from_there_Å": 0.1, "spin_in_s,_p_and_d": {"r²SCAN": "-0.002 -0.001 0.001", "LAK": "-0.002 -0.001 0.001", "HSE06": "-0.002 -0.001 0.001"}, "isotropic_coupling_MHz": {"r²SCAN": -45.2, "LAK": -43.9, "HSE06": -41.5}, "principal_values_MHz": {"r²SCAN": [-43.7, -45.6, -46.4], "LAK": [-42.3, -44.1, -45.1], "HSE06": [-40.0, -42.0, -42.3]}}], "ESR_pattern's_standard_deviation_mT": {"whole": {"r²SCAN": 11.6, "LAK": 11.4, "HSE06": 13.7}, "without_the_nucleus_that_adds_most": {"r²SCAN": 5.5, "LAK": 5.7, "HSE06": 4.9}}, "run_times": ["r²SCAN single point with spin, and hyperfine couplings, in VASP (155 atoms): 1,319 s on 16 vCPUs (AMD EPYC).", "LAK single point with spin, and hyperfine couplings, in VASP (155 atoms): 2,463 s on 16 vCPUs (AMD EPYC).", "HSE06 single point with spin, and hyperfine couplings, in VASP (155 atoms): 3,584 s on 32 vCPUs (AMD EPYC)."]}